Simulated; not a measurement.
{"formula": "NiAuSe4", "space_group": "P2/m", "property": "Mössbauer parameters", "of": {"nucleus": "197Au"}, "method": {"name": "r²SCAN", "program": "dft", "known_error": "Those of linear gold(I) were 11 to 38% too small, and those of square-planar gold(III) up to 1.9 mm/s off, most of all where the measured one is near zero. These runs use the DFT code's usual PAW data, as the ground state did."}, "notes": ["The hyperfine field rests on the calculated magnetic order, leaves out its orbital and dipolar parts, which can be as large, and isn't given as a value. It has hardly been tested at this nucleus, and may be several times off.", "Spin–orbit coupling is left out, which can move the gradients at and beside Au. In our tests it moved some heavy elements' by next to nothing, and Bi's in Bi₂Se₃ by over half.", "The gradients are those of the magnetic state, whose order, uneven filling of the orbitals or slight distortion can give a site a gradient or an asymmetry that the structure's symmetry forbids.", "The remaining notes are on the crystal's structure and ground state.", "Without a U, r²SCAN can turn an insulating sulfide or selenide with moments into a metal, as r²SCAN did GaV₄S₈ in our tests, though most such metals had no gap in HSE06 either.", "r²SCAN can give a metal moments that are too large, or that the real one lacks, and can choose the wrong order."], "structure": {"cell": {"a": 4.894, "b": 3.691, "c": 7.164, "beta": 88.73}, "sites": [["Ni", "1a", 0, 0, 0], ["Au", "1f", 0, 0.5, 0.5], ["Se", "2m", 0.208, 0, 0.6848], ["Se", "2n", 0.3025, 0.5, 0.0987]], "relaxed_in": "r²SCAN", "starting_structure": "a calculated one from the Alexandria database"}, "values": {"sites": {"Au": {"isomer_shift_mm_per_s": null, "quadrupole_splitting_mm_per_s": 2.58, "Vzz_1e21_V_per_m2": 23.8, "asymmetry": 0.36, "Vzz_axis": "at 89° to its shortest bond (to Se)", "contact_hyperfine_field_T": null}}}, "ground_state": {"method": "r²SCAN", "program": "dft", "energy_above_hull_meV_per_atom": 11, "magnetic_order": "ferromagnetic"}, "notes_on_the_results": {"notes": ["The parameters are for atoms at rest. Velocities are for the γ ray of 77.3 keV. The splitting has the sign of eQVzz, for the ground level's tabulated quadrupole moment Q of +547 mb (Stone, IAEA, INDC(NDS)-0833, 2021).", "At Au the isomer shift comes out as +2.15 mm/s.", "At Au the calculation gives a contact hyperfine field of +1.7 T, counted as positive along the crystal's net spin moment.", "By Löwdin's projections in the DFT code, Au's d orbitals hold 9.45 electrons, and dxy + dx²−y² − (dxz + dyz)/2 − dz² is −0.35, with z along the axis of Vzz. These counts move charge from anions to cations, so they compare only between sites with like neighbours, and to about 0.03 electron. A positive imbalance makes Vzz more positive, but uneven p orbitals, which aren't counted, often outweigh it.", "The isomer shift is against a source in Pt, from the density at the nucleus by a straight line that is fitted to the measured shifts of 12 sites. It misses those by nearly a fifth of their range, so the shift isn't given as a value."]}, "run_times": {"this_property": ["r²SCAN single point with electric field gradients (6 atoms, 3,094 k-points, spin-polarised): 3.1 min on 16 vCPUs (Intel Xeon).", "r²SCAN single point with electric field gradients on a coarser k-mesh as a check (6 atoms, 1,404 k-points, spin-polarised): 63 s on 16 vCPUs (Intel Xeon).", "r²SCAN single point (6 atoms, 768 k-points, spin-polarised): 47 s on 16 vCPUs (AMD EPYC).", "Together these used 80 vCPU-minutes."]}}